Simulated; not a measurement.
{"formula": "Mg4P6ON12", "space_group": "I-43m", "property": "surface energy and band edges", "of": {"face": "(1 0 0)", "termination": "half a plane of P, with Mg2N4 at 0.87 Å beneath it as cut"}, "method": {"name": "r²SCAN on a slab, with HSE06 for the band edges that are marked so", "program": "dft", "known_error": "In our tests on ten faces, ionisation energies were on average 0.4 eV off in HSE06 and 0.8 in r²SCAN, and up to 1.1 and 1.7 too low (MgO), and seven faces' affinities 0.3 and 0.4 eV off on average, and up to 0.9 and 1.2; the surface energy is untested."}, "notes": ["The band edges are the crystal's own, and leave out the face's states in the gap.", "The cut leaves half of one plane on each side, and a face that ends in a whole plane can have very different values.", "The cut breaks 6.1 Mg–N (2.08 Å) and 6.1 P–N (1.63 Å) bonds per nm², for the two new faces together.", "The slab is bare and stoichiometric. A learned potential (PET-OMat) chose its cut and starting positions, from which r²SCAN relaxed it, with its middle held. A reconstruction may have been missed.", "The remaining notes are on the crystal's structure and ground state.", "The gap in r²SCAN is typically 20 to 30% too narrow, by our tests."], "caution": "Some of these results are doubtful; see the notes after them.", "values": {"surface_energy_J_per_m2": 2.18, "ionisation_energy_eV": 6.52, "electron_affinity_eV": 2.13, "ionisation_energy_hse06_eV": 7.08, "electron_affinity_hse06_eV": 1.77, "gap_at_face_eV": 0.82, "filled_surface_states_above_valence_top_eV": 1.42, "empty_surface_states_below_conduction_bottom_eV": 2.16, "tensile_surface_stress_averaged_over_directions_N_per_m": 3.7, "outer_atoms_move_out_from_slab_middle_A": {"P": 0.18}}, "structure": {"cell": {"a": 8.091}, "sites": [["Mg", "8c", 0.1487, 0.1487, 0.1487], ["P", "12d", 0.25, 0.5, 0], ["O", "2a", 0, 0, 0], ["N", "24g", 0.139, 0.139, 0.4056]], "relaxed_in": "r²SCAN", "starting_structure": "a guess, made by putting other elements into another crystal's structure, and relaxing or resizing it with learned potentials", "slab": {"atoms": 115, "thickness_A": 20.2, "surface_cell": {"a": 8.09, "b": 8.09, "gamma": 90.0}}}, "ground_state": {"method": "r²SCAN", "program": "dft", "energy_above_hull_meV_per_atom": 0, "magnetic_order": "none"}, "notes_on_the_results": {"notes": ["Relaxing forms new N–N bonds of 1.52 Å.", "The face's states suggest that broken P–N bonds are left dangling, and a face that rebonds can have a far lower energy and other band edges."]}, "run_times": {"this_property": ["The learned potential PET-OMat, first guess at the structure, which DFT may not use (23 atoms): 12 s on 4 vCPUs (AMD EPYC).", "The learned potential PET-OMat, screening and relaxations of candidate slabs, 4 runs: from 3.2 min (at most 128 atoms, 1 face) to 4.3 min (at most 128 atoms, 6 faces) on 16 vCPUs, summing to 14 min.", "r²SCAN single point, 19 runs: from 14 s (92 atoms, 2 k-points, cell with vacuum) to 5.7 min (92 atoms, 40 k-points, cell with vacuum) on 16 vCPUs, summing to 38 min.", "r²SCAN single point, 6 runs: from 14 s (23 atoms, 54 k-points) to 67 s (46 atoms, 30 k-points) on 4 vCPUs (Intel Xeon), summing to 4.0 min.", "r²SCAN relaxation in a fixed cell, 7 runs (cell with vacuum): from 19 s (69 atoms, 4 k-points, 6 steps) to 13 min (138 atoms, 24 k-points, 9 steps) on 16 vCPUs (Intel Xeon), summing to 25 min.", "r²SCAN single point with band energies, 2 runs (cell with vacuum): 2.9 min (115 atoms, 16 k-points, bands at 16 k-points) and 5.1 min (138 atoms, 6 k-points, bands at 17 k-points) on 16 vCPUs (Intel Xeon).", "r²SCAN single point with band energies (23 atoms, 3×3×3 k-mesh, bands at 1 k-point): 10 s on 4 vCPUs (Intel Xeon).", "HSE06 single point with band energies (23 atoms, 3×3×3 k-mesh, bands at 5 k-points): 32 s on 16 vCPUs (AMD EPYC).", "HSE06 single point, 3 runs (cell with vacuum): from 66 s (69 atoms, 4 k-points) to 3.7 min (92 atoms, 6 k-points) on 16 vCPUs (Intel Xeon), summing to 6.6 min.", "Together these used 25 vCPU-hours.", "These runs were for 6 cuts of its faces together."]}}